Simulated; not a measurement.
{"guest": "Hf", "face": "θ-CuAl₂(001)", "about": "Hf in place of Cu, from the face inwards. That bears on whether it gathers at the face of a growing film of CuAl2, or is buried in it. The face was cut from the crystal with a = 6.04, c = 4.87 Å, with Al outermost.", "method": "Plane-wave PAW DFT in VASP 6.6.1, with its usual datasets at 450 eV. rev-vdW-DF2 made the structures, from the proposals of the learned potential PET-MAD. RPBE, BEEF-vdW and r²SCAN+rVV10 are single points on those, with all lengths scaled to each one's own lattice. The face is an ideal one, in a small cell with no other defect, and energies are electronic unless they say otherwise. The slab is Al48Cu20, 11.9 Å thick with its lowest 24 atoms held, in a cell of 0.73 nm² by 25.7 Å. Its k-mesh is 3×3 for structures and 4×4 shifted for energies, which are extrapolated from a Gaussian smearing of 0.2 eV, and have a dipole correction. The slab's runs have no spin, and each state was tested for a magnet from one start in rev-vdW-DF2. Against rev-vdW-DF2's, lengths are +1.1% in RPBE, +0.4% in BEEF-vdW, -1.1% in r²SCAN+rVV10. The guest is counted from solid Hf, and the atom that it replaces from solid Cu, which needn't be in equilibrium with this compound.", "search": "One Cu atom was replaced in each of 2 of its planes. At each site, PET-MAD relaxed 32 starts up to 1.5 Å off the site, and DFT the lowest one or two that stayed within 2.4 Å of it and left the other atoms on theirs. Any structure in which whole planes of the film had slid was set aside, even if lower, since these values are for the unfaulted film. The guest may be lower between the atoms, on top of the face, or where a neighbour has filled the site, none of which is sought here, and nor is any barrier.", "known_errors": ["Our check against measurements, mostly quoted ones, had only lone atoms in pure metals, with no halogen and only two on a lattice site. It added the interstitials' zero-point energies. For the deepest H's energy against the enthalpy of solution in the bulk, in 14 cases (H), rev-vdW-DF2 was off by a mean 0.11 eV (24% of their mean size), and by 21% in the changes between them, which met our mark. The first figure is 42% in RPBE, 52% in BEEF-vdW and 23% in r²SCAN+rVV10. For the face's state against the deepest, beside the enthalpy of segregation, in 15 cases (C, S, Si and H), rev-vdW-DF2 was off by a mean 0.29 eV (23% of their mean size), and by 56% in the changes between them, which missed our mark. The first figure is 25% in RPBE, 25% in BEEF-vdW and 30% in r²SCAN+rVV10. Those on a lattice site were off by 0.70 eV (50%) and 0.75 eV (79%), against measurements that we had marked beforehand as weak.", "In random samples, the differences between a case's states and tops moved by a mean 0.01 eV (1% of their mean size) and at most 0.10 eV, in 174 cases, with two more k-points each way in rev-vdW-DF2. Lone atoms' formation energies then moved by a mean 0.01 eV (1% of their mean size) and at most 0.14 eV, in 171 cases. The Bader charges' grid wasn't tested.", "Our DFT code, a second code with its own datasets, differed on the energies between states and tops by a mean 0.02 eV (1% of their mean size) and at most 0.14 eV, in 122 cases, and in r²SCAN+rVV10 by a mean 0.02 eV (1% of their mean size) and at most 0.15 eV, in 122 cases. It didn't repeat the formation energies.", "On lattice sites, a larger slab moved those differences in rev-vdW-DF2 by a mean 0.11 eV (13% of their mean size) and at most 0.53 eV, in 18 cases, and the formation energies by a mean 0.09 eV (5% of their mean size) and at most 0.59 eV, in 20 cases.", "Between the atoms, a larger slab moved those differences in rev-vdW-DF2 by a mean 0.08 eV (4% of their mean size) and at most 0.37 eV, in 9 cases, and the formation energies by a mean 0.05 eV (4% of their mean size) and at most 0.20 eV, in 9 cases.", "With three times the starts, on the same potential, 1 of 119 states and 1 of 15 tops were new or over 0.05 eV lower."], "sites": [{"site_under_the_outermost_atoms_Å": 1.0, "the_guest_lies": "in the site", "formation_energy_eV": {"rev-vdW-DF2": 0.75, "RPBE": 0.69, "BEEF-vdW": 0.62, "r²SCAN+rVV10": 0.77, "range": "0.15 eV, 21% of their mean size", "signs": "agree"}, "energy_over_that_at_3.5_Å_eV": {"rev-vdW-DF2": -0.88, "RPBE": -0.76, "BEEF-vdW": -0.72, "r²SCAN+rVV10": -1.03, "range": "0.31 eV, 37% of their mean size", "signs": "agree"}, "in_rev-vdW-DF2": {"move_off_the_site_Å": 0.79, "height_over_the_clean_face's_outermost_atoms_Å": -0.56, "nearest_neighbours_Å": {"Al": [2.79, 2.81, 2.82, 2.87, 2.87, 2.92, 2.99, 3.08, 3.1, 3.25], "Cu": [2.9]}, "bader_charge_e": 0.75, "largest_move_of_a_film_atom_Å": 1.35, "it_and_its_neighbours_Å": "Hf 0.00 0.00 -0.56; Al -1.61 1.00 -2.61; Al 1.85 -2.03 0.05; Al 0.53 2.57 0.45; Al -2.28 -0.62 1.06; Al -0.10 -2.12 -2.51; Cu 0.59 0.09 -3.40; Al 2.69 0.96 0.03; Al -2.19 1.99 -0.11; Al 1.40 2.18 -2.22; Al -1.17 -2.83 -0.08; Al 2.70 -0.66 -2.24"}}, {"site_under_the_outermost_atoms_Å": 3.5, "the_guest_lies": "in the site", "formation_energy_eV": {"rev-vdW-DF2": 1.64, "RPBE": 1.45, "BEEF-vdW": 1.35, "r²SCAN+rVV10": 1.79, "range": "0.44 eV, 28% of their mean size", "signs": "agree"}, "in_rev-vdW-DF2": {"move_off_the_site_Å": 0.71, "height_over_the_clean_face's_outermost_atoms_Å": -3.0, "nearest_neighbours_Å": {"Al": [2.69, 2.77, 2.77, 2.77, 2.85, 2.87, 3.03, 3.07, 3.12], "Cu": [2.87, 3.06]}, "bader_charge_e": 0.61, "largest_move_of_a_film_atom_Å": 1.38, "it_and_its_neighbours_Å": "Hf 0.00 0.00 -3.00; Al 2.07 1.58 -2.31; Al -2.63 -0.41 -2.23; Al 1.94 -0.35 -4.94; Al -0.10 -2.28 -1.43; Al -1.29 -1.76 -4.83; Cu -0.29 0.37 -5.83; Al -1.30 2.52 -2.55; Al 0.46 2.50 -4.64; Cu -0.99 -0.29 -0.12; Al -2.36 1.10 -4.62; Al 2.68 -1.51 -2.43"}}], "doubts": ["Some of these results are doubtful; see the notes after them."], "notes_on_the_results": {"doubts": ["The state at 1.0 Å has a whole plane of the film shifted sideways by 0.3 Å, so its energy may depend on the slab's size.", "The state at 3.5 Å has one of the film's atoms 1.4 Å off its site, so its energy includes that rearrangement.", "The state at 3.5 Å isn't the lowest that was found. A structure with one of the film's atoms moved by over 1.5 Å lies 0.44 eV lower, in rev-vdW-DF2 on the structures' mesh, and such structures weren't sought for themselves."]}, "run_times": ["rev-vdW-DF2 single points on a crystal at several volumes in VASP, 3 runs (1 to 6 atoms): 280 to 532 s each on 16 vCPUs (AMD EPYC, Intel Xeon).", "RPBE single points on a crystal at several volumes in VASP, 3 runs (1 to 6 atoms): 24 to 125 s each on 16 vCPUs (AMD EPYC).", "BEEF-vdW single points on a crystal at several volumes in VASP, 3 runs (1 to 6 atoms): 333 to 625 s each on 16 vCPUs (AMD EPYC).", "r²SCAN+rVV10 single points on a crystal at several volumes in VASP, 3 runs (1 to 6 atoms): 81 to 693 s each on 16 vCPUs (AMD EPYC, Intel Xeon).", "a search with the learned potential PET-MAD, 3 runs (68 atoms): 65 to 132 s each on 16 vCPUs (AMD EPYC).", "rev-vdW-DF2 relaxation of a slab in VASP, with the learned potential PET-MAD choosing the steps, 7 runs (68 atoms): 548 to 1,815 s each on 16 vCPUs (AMD EPYC, Intel Xeon).", "rev-vdW-DF2 single point on a slab in VASP, with Bader's charges by critic2, 4 runs (68 atoms): 334 to 596 s each on 16 vCPUs (AMD EPYC).", "RPBE, BEEF-vdW and r²SCAN+rVV10 single points on a slab in VASP, 3 runs (68 atoms): 2,288 to 2,729 s each on 16 vCPUs (AMD EPYC, Intel Xeon).", "rev-vdW-DF2 test for spin in VASP, 3 runs (68 atoms): 1,732 to 3,610 s each on 16 vCPUs (AMD EPYC, Intel Xeon)."]}